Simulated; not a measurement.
{"formula": "Nb3AuC2", "space_group": "P6_3/mmc", "property": "optical response and colour of a metal", "method": {"name": "r²SCAN", "program": "dft", "known_error": "In our tests on 21 metals, its reflectance near 633 nm missed the measured one by 4 percentage points in the median, but by 19 to 28 in copper, TiN and AuAl₂, and in an earlier test by 38 in VN."}, "notes": ["The spectrum is that of independent particles, without local fields or spin–orbit coupling. The free electrons' damping isn't calculated, but taken as 0.1 eV. The transitions between bands are smeared by 0.1 eV, and their lifetimes, which would smooth peaks and dips, are left out.", "A reflectance is a flat surface's at normal incidence, and the colour is that of its mirror reflection in daylight. They and ε are means over polarisations. The film is free-standing and has that mean ε, and the sunlight is AM1.5G. The sphere is far smaller than the wavelength, and a value for a range is a mean over photon energy.", "The lowest plasmon is taken as the first energy at which ε₁ rises through zero with an ε₂ under 2, or under 5 if that zero is sharp. The strongest peak of energy loss can lie far higher. Over 8 eV ε₁ often grazes zero, so the plasmon can be many eV wide, and another zero could have counted. Its energy hasn't been tested against measurement."], "values": {"unscreened_plasma_energy_of_free_electrons_eV": 3.67, "least_unscreened_plasma_energy_over_polarisations_eV": 3.51, "polarisation_of_plasmon_and_onset": "none, as they are those of the mean ε", "lowest_plasmon_eV": 17.31, "interband_onset_eV": null, "reflectance_percent": {"450 nm": 48, "550 nm": 56, "633 nm": 62, "650 nm": 64}, "permittivity_at_633_nm": {"ε1": -7.4, "ε2": 22}, "interband_ε2": {"0.5 eV": 100, "0.75 eV": 59, "1 eV": 34, "1.25 eV": 35, "1.5 eV": 36, "2 eV": 20, "3 eV": 14, "5 eV": 11}, "plasmonic_quality_−ε1/ε2_at_633_nm": 0.34, "colour_CIELAB": {"L*": 80, "a*": 0, "b*": 7, "C*": 7}, "sunlight_absorbed_by_an_opaque_piece_percent": 39, "daylight_through_a_10_nm_film_percent": 23, "width_of_hyperbolic_range_eV": 0.0, "absorption_of_a_small_sphere_in_water_um2_per_um3": {"400 to 700 nm": 15, "700 to 1350 nm": 4.1}, "mean_interband_ε2_from_800_to_2500_nm": 50}, "structure": {"cell": {"a": 3.212, "c": 18.593}, "sites": [["Nb", "2a", 0, 0, 0], ["Nb", "4f", "1/3", "2/3", 0.1296], ["Au", "2b", 0, 0, 0.25], ["C", "4f", "1/3", "2/3", 0.5724]], "relaxed_in": "r²SCAN", "starting_structure": "a calculated one from the Open Quantum Materials Database"}, "ground_state": {"method": "r²SCAN", "program": "dft", "energy_above_hull_meV_per_atom": 43, "magnetic_order": "none"}, "notes_on_the_results": {"notes": ["The free electrons' plasma energy is 3.67 eV (3.7 across c and 3.5 along c). The mean ε₁ first rises through zero at 1.12 eV, but with an ε₂ of 32 that is too damped to count as a plasmon. The lowest zero that is sharp, or has little loss, is the plasmon at 17.31 eV.", "Up to 8 eV, the mean ε₂ of the transitions between bands has a local peak of 12 at 4.5 eV. It is already over 1 at 0.3 eV, the lowest energy that is looked at, so no onset is given. A clear window, in which it stays under 1 just above the plasmon, is looked for only where the plasmon lies under 5 eV.", "At 633 nm, depending on the polarisation, it reflects 65% across c and 58% along c, a contrast of 7 points.", "Between 0.5 and 5 eV, a small sphere of it in water absorbs with its most prominent peak at 3.68 eV, where its cross-section for each volume is 36 μm² per μm³ and ε is 0.15 + 8.6i for the polarisation that absorbs most. The sphere's plasmon needs ε₁ near −3.5 and a small ε₂.", "From 2.25 eV to 2.94 eV, ε₁ is negative for one polarisation and positive for another, and that is the widest of several such stretches. But to count as hyperbolic it has to be larger in size than ε₂ in both, and no such range is 0.05 eV wide. Within that stretch it comes nearest at 2.77 eV, where ε is −2.0 + 12i across c and 2.2 + 14i along c."]}, "run_times": {"this_property": ["r²SCAN single point with independent-particle optics (12 atoms, 588 k-points, 150 bands, k·p interpolation between the k-points): 1.8 min on 4 vCPUs (AMD EPYC)."]}}